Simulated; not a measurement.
{"formula": "SnAsSe3", "space_group": "P6_3mc", "property": "band gap", "method": {"name": "HSE06, without phonons or spin–orbit coupling", "program": "dft", "known_error": "In our tests HSE06 closed several narrow gaps, of up to 0.3 eV, and an optical one of 0.75 eV. A zero can also be false where the real crystal has a lower symmetry."}, "notes": ["The calculation keeps the crystal's symmetry, so it could miss a gap that needs orbitals or charges to order, or atoms to pair."], "values": {"band_gap_eV": 0.0, "band_gap_with_spin_orbit_eV": null}, "structure": {"cell": {"a": 3.86, "c": 18.965}, "sites": [["Sn", "2a", 0, 0, 0], ["As", "2b", "1/3", "2/3", 0.1916], ["Se", "2a", 0, 0, 0.2663], ["Se", "2b", "1/3", "2/3", 0.6], ["Se", "2b", "1/3", "2/3", 0.9182]], "relaxed_in": "r²SCAN+rVV10", "starting_structure": "a calculated one from the Alexandria database"}, "ground_state": {"method": "r²SCAN+rVV10", "program": "dft", "energy_above_hull_meV_per_atom": 81, "band_gap_eV": 0.0, "band_gap_with_spin_orbit_eV": 0.0, "magnetic_order": "none"}, "notes_on_the_results": {"notes": ["HSE06 with spin–orbit coupling wasn't run, since so plain a metal would have no gap with it either."]}, "run_times": {"this_property": ["HSE06 single point with band energies (10 atoms, 98 k-points, bands at 10 k-points): 3.2 min on 16 vCPUs (AMD EPYC)."]}}